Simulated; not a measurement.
{"material": "amorphous Ge₅Se₄₈Te₄₇", "nominal_atomic_percent": {"Ge": 5.0, "Se": 48.0, "Te": 47.0}, "how_its_cells_were_made": "A learned potential (a NEP) cooled 6 melts of about 100 atoms (starting temperature 1200 K) at 0.7 K/ps, under 0.3 GPa, and another, PET-MAD, annealed them. VASP, in r²SCAN+rVV10 without spin, then relaxed each glass's atoms and volume at 0 K. The melts were cooled under a load, which was chosen to bring six trial glasses near their measured densities. So fast a quench leaves more disorder than a real glass has, and the composition may really crystallise or unmix.", "cell": "Number 4 of 6. One cell's values scatter about the glass's.", "atoms_in_the_cell": {"Ge": 5, "Se": 48, "Te": 47}, "structure": {"method": "A learned potential's quench, last relaxed in r²SCAN+rVV10 by our DFT code.", "cubic_cell_side_angstrom": 14.9, "positions_angstrom": {"Ge": [[13.61, 11.54, 11.47], [12.3, 14.3, 5.95], [14.67, 6.73, 9.79], [9.52, 7.64, 8.65], [1.72, 12.2, 10.85]], "Se": [[2.53, 0.06, 13.77], [7.04, 9.98, 8.19], [7.68, 5.72, 2.29], [4.43, 10.69, 9.51], [13.57, 1.09, 4.81], [6.68, 13.72, 8.56], [12.77, 12.97, 14.77], [11.74, 12.75, 10.56], [10.78, 10.02, 0.52], [11.26, 12.79, 4.44], [3.5, 10.9, 11.68], [4.15, 7.19, 7.98], [0.35, 5.66, 7.71], [0.52, 1.18, 14.33], [8.16, 9.28, 11.73], [8.53, 8.8, 6.82], [13.09, 8.33, 9.06], [2.93, 4.37, 9.92], [6.15, 4.99, 0.64], [13.33, 10.06, 5.33], [9.5, 5.34, 5.77], [4.07, 10.65, 5.73], [6.63, 7.68, 3.1], [4.02, 8.09, 14.05], [5.69, 7.31, 5.2], [2.88, 13.92, 9.64], [0.12, 10.92, 9.64], [5.83, 3.82, 11.3], [5.02, 1.86, 7.54], [12.34, 8.87, 3.59], [12.72, 6.92, 14.57], [10.55, 0.36, 7.27], [10.01, 2.48, 3.58], [1.98, 11.22, 0.36], [7.76, 6.21, 9.39], [10.2, 8.96, 10.58], [3.39, 2.81, 1.97], [3.02, 4.02, 14.21], [4.47, 4.89, 8.14], [13.74, 13.06, 7.36], [1.49, 8.13, 10.65], [13.91, 5.0, 11.24], [8.52, 13.04, 9.84], [11.1, 3.47, 9.28], [0.28, 12.98, 12.54], [12.71, 9.77, 12.67], [7.23, 14.85, 12.4], [14.22, 3.49, 8.04]], "Te": [[0.64, 6.98, 1.7], [3.14, 6.35, 11.55], [8.69, 2.51, 9.34], [5.9, 8.21, 9.74], [9.28, 10.43, 2.62], [5.62, 12.63, 3.03], [0.65, 8.57, 5.41], [2.29, 9.86, 7.32], [7.44, 12.06, 5.11], [14.81, 5.75, 13.56], [9.08, 14.2, 4.46], [12.97, 10.66, 1.73], [13.07, 5.24, 4.09], [10.8, 4.6, 14.46], [7.75, 12.12, 1.04], [3.24, 6.36, 4.8], [10.23, 14.79, 0.2], [1.66, 10.52, 2.89], [6.09, 0.54, 14.56], [4.23, 12.33, 0.03], [7.64, 11.91, 11.95], [3.72, 13.19, 5.38], [12.69, 2.79, 13.51], [3.88, 2.28, 12.74], [5.93, 1.01, 9.81], [6.99, 3.19, 6.45], [12.22, 1.17, 9.1], [0.87, 2.77, 2.17], [11.67, 6.77, 7.5], [14.49, 8.95, 14.57], [1.32, 0.95, 10.12], [9.57, 5.56, 12.13], [12.24, 1.15, 2.57], [11.0, 0.84, 12.6], [5.95, 10.08, 14.77], [8.14, 3.11, 12.12], [0.67, 4.28, 4.58], [1.24, 12.92, 4.11], [11.8, 11.66, 8.29], [3.81, 1.64, 4.35], [11.24, 3.57, 5.56], [6.21, 6.8, 13.76], [14.39, 14.42, 1.14], [6.53, 1.74, 4.1], [8.29, 1.81, 0.8], [1.13, 1.82, 7.47], [3.36, 7.18, 2.09]]}}, "density": {"method": "The volume that VASP's r²SCAN+rVV10 gave after the learned potential's quench.", "known_error": "It was about 4% under the measured density in 32 chalcogenide glasses and films.", "g_per_cm3": 5.1}, "thermal_conductivity": {"method": "Calculated by the harmonic theory of Allen and Feldman, in r²SCAN+rVV10 without spin, by our plane-wave PAW DFT code. That relaxed the cell's atoms again at its volume, to 0.003 eV/Å, and found its force constants by perturbation theory, at 300 eV and Γ. They were interpolated to 4×4×4 wavevectors. The long-ranged forces of the Born charges are left out in this cell, where the filled and empty levels at that k-point, which may be a defect's, lie within 0.5 eV, and the levels there are smeared by 0.05 eV. A mode's diffusivity sums its couplings to the others by the heat flux, and we gave that sum's delta function a Gaussian's standard deviation of 0.29 meV, which is four spacings of the lower half of the modes. The modes have Bose–Einstein statistics, and the structure is frozen at every temperature. Anharmonicity, the long free paths of sound waves, any electrons' heat and a film's interfaces are left out.", "known_error": "It usually reads low, and it failed its check on changes. For about 35 chalcogenide glasses and films at room temperature, it gave a median of about 0.75 of the measured value, and 0.6 to 1.15 for eight in ten. Most bulk selenides read about 0.7, as did Ge₂Sb₂Te₅, the best-measured film, while one laboratory's films and two Te-rich glasses mostly read high. It followed the changes among bulk Ge–Ga–Se glasses, but among like tellurides it did worse than assuming none. Other temperatures are unchecked, and many such glasses soften or crystallise below 600 K.", "at_300_k_w_per_m_k": 0.137, "along_x_y_and_z_at_300_k_w_per_m_k": [0.147, 0.132, 0.132], "by_temperature_w_per_m_k": {"100 K": 0.129, "150 K": 0.134, "200 K": 0.136, "250 K": 0.136, "300 K": 0.137, "400 K": 0.137, "500 K": 0.138, "600 K": 0.138}}, "run_times": ["r²SCAN+rVV10 relaxation, perturbation theory and Allen–Feldman sums in our DFT code (100 atoms): 3,347 s on 16 vCPUs (AMD EPYC)."]}